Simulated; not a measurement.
{"formula": "Mg14MnVO16", "space_group": "Pmmm", "property": "orbital make-up of the electronic states", "method": {"name": "r²SCAN+U (U = 1.7 eV on Mn and 1 eV on V), with Löwdin's projections of the states", "program": "our DFT code", "known_error": "In our tests on eleven compounds of Cr to Ni, VASP's U, which acts on other orbitals than our DFT code's, gave the d states 1 to 9 points more of the valence edge, in one made the lowest empty state another band's, and moved the d states' centre up by up to 0.4 eV and the anion's p down by up to 0.6 in the five where those were compared, while another choice of orbitals often changes a share by 10 to 60% of itself."}, "notes": ["Our DFT code projects the states on free atoms' orbitals, made orthogonal by Löwdin's method, and our own script averages over energy, so counts and shares are approximate.", "A shell's centre is the mean energy of the middle 80% of its filled states, over all its element's atoms, and its marks are the means around their 10% and 90% points. Its count includes its share of the bonds, so a formally empty shell has one too.", "What a shell has below the lowest energy that is counted, as in the 2s bands of N, O and F, is left out, so its count can be short.", "Energies are from the valence-band top, and states are counted down to −12 eV. A shell may have gaps between its marks, so its centre is a mean and needn't be a level. Weight in a distant band can pull a mark far out, and the centre too.", "The U lowers the filled states of the shell that it acts on and raises the empty ones, so these figures depend on its size.", "The shares of the highest filled and the lowest empty state are means over any states that are degenerate with them. Those within 0.3 eV can differ, since a flatter band nearby can outweigh that state.", "The remaining notes are on the crystal's structure and ground state.", "In our tests on oxides, the gap in r²SCAN with a U missed measured ones by 0.5 eV on average, and was about as often too wide as too narrow.", "r²SCAN+U can choose the wrong magnetic order, or give one to a crystal that really has none."], "caution": "Some of these results are doubtful; see the notes after them.", "structure": {"cell": {"a": 4.233, "b": 8.463, "c": 8.469}, "sites": [["Mg", "1a", 0, 0, 0], ["Mg", "1c", 0, 0, 0.5], ["Mg", "2o", 0.5, 0.2479, 0], ["Mg", "2p", 0.5, 0.2491, 0.5], ["Mg", "2s", 0.5, 0, 0.2502], ["Mg", "2t", 0.5, 0.5, 0.2508], ["Mg", "4u", 0, 0.2485, 0.2504], ["Mn", "1e", 0, 0.5, 0], ["V", "1g", 0, 0.5, 0.5], ["O", "1b", 0.5, 0, 0], ["O", "1d", 0.5, 0, 0.5], ["O", "1f", 0.5, 0.5, 0], ["O", "1h", 0.5, 0.5, 0.5], ["O", "2m", 0, 0.2417, 0], ["O", "2n", 0, 0.2448, 0.5], ["O", "2q", 0, 0, 0.2508], ["O", "2r", 0, 0.5, 0.2517], ["O", "4v", 0.5, 0.2507, 0.25]], "relaxed_in": "r²SCAN+U (U = 1.7 eV on Mn and 1 eV on V)", "starting_structure": "a calculated one from the Materials Project"}, "values": {"filled_shells": {"Mn 3d": {"electrons_per_atom": 5.2, "centre_eV": -3.58, "lower_mark_eV": -6.6, "upper_mark_eV": -1.2}, "V 3d": {"electrons_per_atom": 3.6, "centre_eV": -1.14, "lower_mark_eV": -6.1, "upper_mark_eV": 0.0}, "O 2p": {"electrons_per_atom": 5.5, "centre_eV": -5.07, "lower_mark_eV": -7.0, "upper_mark_eV": -3.7}}, "shares_within_0.3_eV_of_the_valence_band_top_percent": {"V 3d": 86, "O 2p": 12, "the rest": 2}, "shares_within_0.3_eV_of_the_conduction_band_bottom_percent": {"O 2p": 3, "the rest": 97}, "shares_of_the_highest_filled_state_percent": {"V 3d": 86, "O 2p": 12, "the rest": 2}, "shares_of_the_lowest_empty_state_percent": {"the rest": 100}}, "ground_state": {"method": "r²SCAN+U", "program": "our DFT code", "energy_above_hull_meV_per_atom": 21, "magnetic_order": "antiferromagnetic"}, "notes_on_the_results": {"notes": ["The rest of the states lies in shells that aren't named, such as most elements' outer s, or in no orbital, as between the atoms. At the conduction-band bottom it is so large that the named shells are a poor description. Most metals' empty p shells aren't projected on, so their neighbours' counts and shares take in part of that weight.", "The remaining notes are on the crystal's structure and ground state.", "The lowest calculated mixture of competing phases rests on the fitted energy of Mn, with which that metal's compounds are usually off by 0.1 eV for each of its atoms, and seldom by over 0.3. Alloys and other metal-rich compounds of Mn are left out in r²SCAN+U, and one of them might lower the mixture."]}, "run_times": {"this_property": ["Our DFT code, r²SCAN+U single point with density of states (64 atoms, 3×3×3 k-mesh, 7×7×7 k-mesh for the density of states, spin-polarised): 6.1 min on 16 vCPUs (AMD EPYC)."]}}